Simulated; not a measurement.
{"formula": "K2Se2O5", "space_group": "P1", "property": "electric field gradients and quadrupole couplings", "method": {"name": "r²SCAN", "program": "dft", "known_error": "In our tests on 74 crystals, 83 quadrupole couplings of various elements lay typically 10% from the measured ones, and within 25% four times in five, though small ones can be far off."}, "notes": ["The gradients are for atoms at rest. Vzz is the tensor's principal value of largest size. A coupling is the size of eQVzz/h, for the isotope's tabulated quadrupole moment Q (Stone, IAEA, INDC(NDS)-0833, 2021). A site's number counts its element's sites in the structure's order.", "The remaining notes are on the crystal's structure and ground state.", "The gap in r²SCAN is typically 20 to 30% too narrow, by our tests."], "caution": "Some of these results are doubtful; see the notes after them.", "structure": {"cell": {"a": 4.144, "b": 6.262, "c": 7.583, "alpha": 106.19, "beta": 99.85, "gamma": 90.23}, "sites": [["K", "1a", 0, 0, 0], ["K", "1a", 0.4053, 0.5939, 0.2957], ["Se", "1a", 0.019, 0.2117, 0.4778], ["Se", "1a", 0.5859, 0.4518, 0.8374], ["O", "1a", 0.2459, 1.0088, 0.3846], ["O", "1a", 0.3291, 0.4456, 0.6125], ["O", "1a", 0.4099, 0.2523, 0.8993], ["O", "1a", 0.4851, 0.6924, 0.9715], ["O", "1a", 0.8959, 0.33, 0.3088]], "relaxed_in": "r²SCAN", "starting_structure": "a calculated one from the Alexandria database"}, "values": {"sites": {"K1": {"Vzz_1e21_V_per_m2": 1.48, "asymmetry": 0.63, "Vzz_axis": "towards a neighbouring O", "isotope": "39K", "quadrupole_coupling_size_MHz": 2.16, "highest_NQR_line_MHz": 1.15}, "K2": {"Vzz_1e21_V_per_m2": 2.87, "asymmetry": 0.64, "Vzz_axis": "at 77° to its shortest bond (to O)", "isotope": "39K", "quadrupole_coupling_size_MHz": 4.18, "highest_NQR_line_MHz": 2.23}, "Se1": {"Vzz_1e21_V_per_m2": -36.9, "asymmetry": 0.58}, "Se2": {"Vzz_1e21_V_per_m2": -36.1, "asymmetry": 0.53}, "O1": {"Vzz_1e21_V_per_m2": 12.7, "asymmetry": 0.41, "isotope": "17O", "quadrupole_coupling_size_MHz": 7.89, "highest_NQR_line_MHz": 2.29}, "O2": {"Vzz_1e21_V_per_m2": 13.7, "asymmetry": 0.8, "isotope": "17O", "quadrupole_coupling_size_MHz": 8.51, "highest_NQR_line_MHz": 2.32}, "O3": {"Vzz_1e21_V_per_m2": 13.5, "asymmetry": 0.19, "isotope": "17O", "quadrupole_coupling_size_MHz": 8.38, "highest_NQR_line_MHz": 2.5}, "O4": {"Vzz_1e21_V_per_m2": 13.0, "asymmetry": 0.29, "isotope": "17O", "quadrupole_coupling_size_MHz": 8.03, "highest_NQR_line_MHz": 2.37}, "O5": {"Vzz_1e21_V_per_m2": 14.0, "asymmetry": 0.24, "isotope": "17O", "quadrupole_coupling_size_MHz": 8.64, "highest_NQR_line_MHz": 2.56}}}, "ground_state": {"method": "r²SCAN", "program": "dft", "energy_above_hull_meV_per_atom": 39, "magnetic_order": "none"}, "notes_on_the_results": {"notes": ["Where the asymmetry is near 1, Vzz's sign and axis say little.", "The remaining notes are on the crystal's structure and ground state.", "The crystal's relaxation moved far from the starting structure.", "The crystal lies 39 meV per atom above another structure of this formula, one from the Materials Project in space group Pbca."]}, "run_times": {"this_property": ["r²SCAN single point with electric field gradients (9 atoms, 240 k-points): 9 s on 16 vCPUs (AMD EPYC)."]}}